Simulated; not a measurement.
{"formula": "LiFePO4", "space_group": "Pnma", "property": "the electronic and static permittivities, Born charges and optical vibrations at Γ", "method": {"name": "the dielectric response, starting from the crystal as relaxed in PBE+D3", "program": "our DFT code", "run_in": "PBE+D3", "as_run": ["Our DFT code calculated the response to a field and the vibrations at Γ by perturbation theory in PBE+D3, for the relaxed crystal, in its magnetic order."], "by_quantity": ["birefringence: PBE+D3, of the electrons alone, at long wavelengths; in size", "refractive index: PBE+D3, of the electrons alone, at long wavelengths"], "in_general": "Perturbation theory gives the electronic permittivity and, except in most magnets, the Born charges. Where it can't take the ground state's functional, another stands in. Harmonic vibrations give the ions' part. Against measurements, r²SCAN's electronic permittivity was typically 5% off (HSE06's 2%), at worst 31% high or 66% low, and the top frequency 3%. Across 120 crystals, r²SCAN's static permittivity was typically 4% off below 20, and 21% above. Our DFT code gives the electrons' response and force constants. A repeat uses VASP. Our own scripts take slopes where runs give only forces or Berry phases, impose symmetry and sum rules, find the modes, and apply Gonze and Lee's formulas.", "caveats": ["In our tests r²SCAN's ε∞ was 7% above measurement in GaAs, but 29% in Cu₂O, whose band edge has d states."]}, "notes": ["Our DFT code calculated the response to a field and the vibrations at Γ by perturbation theory in PBE+D3, for the relaxed crystal, in its magnetic order."], "caution": "Some of these results are doubtful; see the notes after them.", "structure": {"cell": {"a": 10.375, "b": 6.001, "c": 4.69}, "sites": [["Li", "4a", 0, 0, 0], ["Fe", "4c", 0.2162, 0.25, 0.4728], ["P", "4c", 0.4058, 0.25, 0.9205], ["O", "4c", 0.0433, 0.25, 0.7116], ["O", "4c", 0.4067, 0.25, 0.2474], ["O", "8d", 0.1661, 0.544, 0.2868]], "relaxed_in": "PBE+D3", "starting_structure": "a measured one from the Crystallography Open Database"}, "values": {"electronic_permittivity": 3.82, "static_permittivity": 10.0, "refractive_index": 1.956, "birefringence": 0.132, "lowest_optical_vibration_at_Γ_in_cm⁻¹": 67, "highest_vibration_at_Γ_without_the_longitudinal_shift_in_cm⁻¹": 1073, "highest_vibration_at_Γ_with_the_longitudinal_shift_in_cm⁻¹": 1117}, "notes_on_the_results": {"notes": ["Electronic permittivity ε∞, with the ions held: 3.82 along a, 4.08 along b and 3.57 along c, with a mean of 3.82. Well below the gap and above the vibrations, the mean gives a refractive index of 1.956, and the birefringence is 0.132. In PBE+D3, whose gaps are usually too narrow, the least direct gap is only 0.51 eV, so the index and the figures that follow from it may be too large. In our tests r²SCAN's ε∞ was 7% above measurement in GaAs, but 29% in Cu₂O, whose band edge has d states.", "Born charges in e, as means over directions: Li +1.13 (principal values +0.86, +1.17 and +1.36), Fe +2.44 (principal values +2.03, +2.50 and +2.79), P +3.54, O1 −1.74 (principal values −2.50, −1.40 and −1.30), O2 −1.65 (principal values −2.38, −1.37 and −1.20), O3 −1.86 (principal values −2.73, −1.70 and −1.15).", "Static permittivity, with the ions free and the cell held: 11.1 along a, 9.94 along b and 8.85 along c, with a mean of 9.95. Of the 6.13 that the ions add to the mean, 1.77 comes from the vibration at 212 cm⁻¹ (kinetic energy 37% Li, 27% O and 27% Fe) and 0.65 from that at 339 cm⁻¹ (59% Li and 34% O). The lowest vibration that adds 0.1 or more is at 177 cm⁻¹ (39% Fe, 36% O and 17% P), and adds 0.25. The polar vibrations' mean frequency, weighted by what each adds and taken over inverse squares, is 253 cm⁻¹.", "Optical vibrations at Γ, without the longitudinal shift, run from 67 to 1073 cm⁻¹, and number 81. The lowest one's kinetic energy is 45% O, 24% Fe and 23% P, and the highest one's 56% O and 43% P. With the field that a long polar wave brings, the highest frequency in any direction is 1117 cm⁻¹."], "on_the_method": {"caveats": ["In PBE+D3, whose gaps are usually too narrow, the least direct gap is only 0.51 eV, so the index and the figures that follow from it may be too large.", "D3's coefficients change steeply with this crystal's size, which may have given it a false cell, energy, modulus or magnetic order."]}}, "run_times": {"this_calculation": ["Our DFT code, PBE+D3 DFPT Γ-point phonons, permittivity and Born charges with their ground state (28 atoms, 120 k-points, 240-point k-mesh for the field's response in a reduced basis, spin-polarised): 50 min on 16 vCPUs (AMD EPYC)."]}}